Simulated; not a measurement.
{"formula": "Fr2BeSe2", "space_group": "C2/m", "property": "relaxed structure and formation energy", "method": {"name": "r²SCAN+rVV10", "program": "dft", "known_error": "On compounds with a large volume per atom in our tests, it missed measured formation enthalpies by 0.06 eV per atom and volumes by 1.7% on average."}, "notes": ["The values with spin–orbit coupling rest on a further run, with no atom moved. All the others leave it out.", "The hull is built from a list of measured and predicted phases of these elements, in the same method. Most of those were relaxed by a learned potential and then loosely by DFT, which in a few left the potential's cell as it was.", "A label such as Fr1 counts that element's sites, in the structure's order.", "Our list of phases has no other structure of this formula, so none was compared.", "Nearly all the compounds of Fr from which the hull is built are copies of like elements' compounds, so a missing competing phase is likelier than usual.", "Francium has no stable isotope, so this crystal is radioactive.", "The gap in r²SCAN+rVV10 is typically 20 to 30% too narrow, by our tests."], "structure": {"cell": {"a": 14.245, "b": 7.281, "c": 10.77, "beta": 135.21}, "sites": [["Fr", "4i", 0.0836, 0, 0.4055], ["Fr", "4i", 0.2531, 0, 0.1636], ["Be", "4i", 0.4653, 0, 0.8506], ["Se", "4i", 0.3313, 0, 0.8857], ["Se", "4i", 0.4138, 0, 0.6141]], "relaxed_in": "r²SCAN+rVV10", "before_relaxation": {"source": "a guess, made by putting other elements into another crystal's structure, with its cell estimated from like compounds, by learned potentials and a fit to DFT's volumes", "space_group": "C2/m", "cell": {"a": 14.975, "b": 7.142, "c": 10.76, "beta": 132.52}, "sites": [["Fr", "4i", 0.1175, 0, 0.4446], ["Fr", "4i", 0.2721, 0, 0.1742], ["Be", "4i", 0.4671, 0, 0.85], ["Se", "4i", 0.3451, 0, 0.9001], ["Se", "4i", 0.4193, 0, 0.6138]]}}, "values": {"formation_energy_eV_per_atom": -1.154, "energy_above_hull_meV_per_atom": 0, "band_gap_eV": 2.12, "gap_is_direct": false, "least_direct_gap_eV": 2.19, "density_g_per_cm3": 5.17, "volume_Å3_per_atom": 39.34, "magnetic_order": "none", "formation_energy_with_spin_orbit_eV_per_atom": -1.158, "band_gap_with_spin_orbit_eV": 2.1, "least_direct_gap_with_spin_orbit_eV": 2.14, "dimensions_of_bonding": 3, "is_polar": false, "nearest_neighbours_Å": {"Be–Se": 2.09, "Fr–Se": 3.48}, "neighbours": {"Fr1": "5 Se (1 at 3.49, 3 at 3.65 and 1 at 4.30 Å), 3 Be (1 at 3.94 and 2 at 4.32 Å) and 1 Fr at 4.09 Å", "Fr2": "5 Se at 3.48 to 3.86 Å", "Be": "3 Se (1 at 2.09 and 2 at 2.19 Å) [BeSe₃ trigonal plane]", "Se1": "2 Be at 2.19 Å (73° apart) and 5 Fr at 3.65 to 4.30 Å", "Se2": "1 Be at 2.09 Å and 5 Fr at 3.48 to 3.65 Å"}, "shortest_distances_of_other_pairs_Å": {"Be–Be": 2.61}, "lowest_mixture_of_other_formulas": [{"formula": "Fr2Se", "space_group": "Pnma", "share_of_atoms": 0.6, "formation_energy_eV_per_atom": -1.234, "structure_is_by_analogy": true}, {"formula": "BeSe", "space_group": "F-43m", "share_of_atoms": 0.4, "formation_energy_eV_per_atom": -0.943, "structure_is_from": "the Materials Project"}], "energy_above_that_mixture_meV_per_atom": -37}, "notes_on_the_results": {"notes": ["DFT reaches this structure both by itself and after a learned potential has taken the relaxation's first steps. No distortion of lower symmetry was looked for, except any that an order of spins or orbitals brings, so the crystal may be unstable against one.", "Through its 3 Se, Be shares an edge with 1 Be. That count leaves out Fr.", "The formation energy is relative to bcc Fr (a calculated form, as the solid has never been made), hcp Be and trigonal Se.", "No moments survive from a start with parallel spins.", "The band gap is indirect, from a point near k = (0.25, 0.14, −0.47) to Γ. The least direct gap lies at Γ. Here k is in the reciprocal axes of the conventional cell."]}, "run_times": {"relaxation_and_ground_state": ["The learned potential PET-MAD, first guess at the structure, which DFT may not use (10 atoms): 16 s on 4 vCPUs (AMD EPYC).", "r²SCAN+rVV10 single point, 3 runs (10 atoms): from 42 s (18 k-points) to 2.0 min (36 k-points, spin-polarised) on 4 vCPUs (Intel Xeon), summing to 4.6 min.", "r²SCAN+rVV10 relaxation, 3 runs (10 atoms): from 27 s (36 k-points, 2 steps) to 1.8 min (36 k-points, 11 steps) on 16 vCPUs, summing to 2.7 min.", "r²SCAN+rVV10 relaxation, 2 runs (10 atoms, 18 k-points): 94 s (2 steps) and 7.4 min (8 steps) on 4 vCPUs (Intel Xeon).", "r²SCAN+rVV10 single point with band energies, 2 runs (10 atoms, 36 k-points): 25 s (bands at 62 k-points) and 28 s (bands at 49 k-points) on 16 vCPUs (Intel Xeon).", "r²SCAN+rVV10 single point with band energies (10 atoms, 36 k-points, bands at 15 k-points): 88 s on 4 vCPUs (Intel Xeon).", "r²SCAN+rVV10+SOC single point with band energies (10 atoms, 18 k-points, bands at 12 k-points): 2.0 min on 16 vCPUs (Intel Xeon).", "Together these used 2.5 vCPU-hours."]}}